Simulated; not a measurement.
{"formula": "Y2CoNiC", "space_group": "P4/mmm", "property": "altermagnetism and spin splitting", "method": {"name": "r²SCAN", "program": "dft", "known_error": "Its classing of a given order agreed with a second analysis for all 137 antiferromagnets in our tests, so it is as sure as the calculated order and structure."}, "notes": ["In the calculated order, spins are opposed in all of the Co–Co pairs at 3.56 Å and in none at 4.91 Å. The real crystal's pattern can be another.", "The remaining notes are on the crystal's structure and ground state.", "r²SCAN puts the magnetic metals Cr, Fe and Co too low in energy beside many of their compounds, so one that has been made can seem unstable, most of all where that element is among its competing phases.", "r²SCAN can give a metal moments that are too large, or that the real one lacks, and can choose the wrong order."], "structure": {"cell": {"a": 4.914, "c": 3.563}, "sites": [["Y", "2e", 0, 0.5, 0.5], ["Co", "1a", 0, 0, 0], ["Ni", "1c", 0.5, 0.5, 0], ["C", "1b", 0, 0, 0.5]], "relaxed_in": "r²SCAN", "starting_structure": "a calculated one from the Alexandria database"}, "values": {"is_altermagnet": false, "largest_spin_moment_within_a_sphere_μB": 0.93}, "ground_state": {"method": "r²SCAN", "program": "dft", "energy_above_hull_meV_per_atom": 85, "magnetic_order": "antiferromagnetic"}, "notes_on_the_results": {"notes": ["It isn't an altermagnet, since a translation takes one spin's atoms to the other's, which makes the two spins' bands the same at every k-point. None of the orders that were searched is one."]}}